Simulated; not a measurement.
{"formula": "GdCuGa3", "space_group": "I4mm", "property": "relaxed structure and formation energy", "method": {"name": "r²SCAN", "program": "dft", "known_error": "On alloys and other crystals with few anions or none in our tests, it missed measured formation enthalpies by 0.05 eV per atom and volumes by 1.5% on average. Its competing phases and elements may have used one too. Put on one zero, their energies agreed within 0.13 meV per atom in nine of ten, but about one magnetic run in fifty ended in another state."}, "notes": ["A learned potential took the relaxation's first steps, and DFT finished it. No distortion of lower symmetry was looked for, except any that an order of spins or orbitals brings, so the crystal may be unstable against one.", "The hull is built from a list of measured and predicted phases of these elements, in the same method. Most of those were relaxed by a learned potential and then loosely by DFT, which in a few left the potential's cell as it was.", "In our tests the cohesive energies of 22 transition metals missed by 0.4 eV per atom on average, and a compound carries its elements' errors in proportion.", "The states at the Fermi level are averaged over about 0.1 eV.", "A label such as Ga1 counts that element's sites, in the structure's order.", "The formation energy is relative to ferromagnetic hcp Gd, fcc Cu and α-Ga.", "r²SCAN can choose the wrong magnetic order in a metal."], "caution": "Some of these results are doubtful; see the notes after them.", "values": {"formation_energy_eV_per_atom": -0.536, "energy_above_hull_meV_per_atom": 0, "cohesive_energy_eV_per_atom": 3.82, "band_gap_eV": 0.0, "states_at_fermi_level_per_eV_per_atom": 0.26, "unenhanced_sommerfeld_coefficient_mJ_per_K2_per_mol_of_atoms": 0.61, "density_g_per_cm3": 8.03, "volume_Å3_per_atom": 17.79, "magnetic_order": "antiferromagnetic", "kind_of_order_is_decided_in_this_method": false, "net_moment_μB_per_formula_unit": 0.0, "dimensions_of_bonding": 3, "is_polar": true, "nearest_neighbours_Å": {"Cu–Ga": 2.34, "Gd–Ga": 3.07}, "neighbours": {"Gd": "12 Ga (4 at 3.07, 4 at 3.33 and 4 at 3.35 Å) and 4 Cu at 3.21 Å", "Cu": "5 Ga (1 at 2.34 and 4 at 2.42 Å) and 4 Gd at 3.21 Å", "Ga1": "1 Cu at 2.34 Å, 4 Ga at 2.63 Å and 4 Gd at 3.07 Å", "Ga2": "2 Cu at 2.42 Å, 6 Ga (2 at 2.63 and 4 at 2.91 Å) and 4 Gd (2 at 3.33 and 2 at 3.35 Å) [distorted cuboctahedron]"}, "lowest_mixture_of_other_formulas": [{"formula": "GdGa3", "space_group": "P6_3/mmc", "share_of_atoms": 0.427, "formation_energy_eV_per_atom": -0.574, "structure_is_from": "the Materials Project"}, {"formula": "Gd2Cu3Ga5", "space_group": "Ibam", "share_of_atoms": 0.4, "formation_energy_eV_per_atom": -0.519, "structure_is_by_analogy": true}, {"formula": "GdCu6Ga6", "space_group": "Immm", "share_of_atoms": 0.173, "formation_energy_eV_per_atom": -0.294, "structure_is_by_analogy": true}], "energy_above_that_mixture_meV_per_atom": -33}, "measured": ["Measured: volume 17.87 Å³/atom (293 K, diffraction)."], "structure": {"cell": {"a": 4.109, "c": 10.532}, "sites": [["Gd", "2a", 0, 0, 0], ["Cu", "2a", 0, 0, 0.3712], ["Ga", "2a", 0, 0, 0.5936], ["Ga", "4b", 0, 0.5, 0.2491]], "relaxed_in": "r²SCAN", "before_relaxation": {"source": "a calculated one from the Open Quantum Materials Database", "space_group": "I4mm", "cell": {"a": 4.137, "c": 10.485}, "sites": [["Gd", "2a", 0, 0, 0], ["Cu", "2a", 0, 0, 0.3708], ["Ga", "2a", 0, 0, 0.5936], ["Ga", "4b", 0, 0.5, 0.2495]]}}, "notes_on_the_results": {"notes": ["Learned potentials relaxed some other structures of this formula and put them higher, and DFT didn't calculate them, so one may still be lower. The nearest is in space group I-4m2, and is estimated to lie about 30 meV per atom higher.", "The relaxed crystal is itself among the listed phases, and the Materials Project or the COD lists a sample in its space group.", "The magnetic order is undecided, since the lowest states are too close to rank with confidence."]}, "run_times": {"relaxation_and_ground_state": ["r²SCAN single point, 7 runs (spin-polarised): from 9 s (5 atoms, 128 k-points) to 69 s (10 atoms, 486 k-points) on 4 vCPUs (AMD EPYC), summing to 3.6 min.", "r²SCAN single point, 2 runs (spin-polarised, light settings): 18 s (10 atoms, 288 k-points) and 43 s (20 atoms, 128 k-points) on 16 vCPUs.", "r²SCAN relaxation (5 atoms, 400 k-points, spin-polarised, 5 steps): 23 s on 4 vCPUs (AMD EPYC).", "r²SCAN relaxation, 2 runs (spin-polarised, 4 steps): 29 s (5 atoms, 972 k-points) and 32 s (10 atoms, 486 k-points) on 16 vCPUs.", "r²SCAN single point with band energies (10 atoms, 486 k-points, bands at 126 k-points, spin-polarised): 38 s on 16 vCPUs (AMD EPYC).", "Together these used 59 vCPU-minutes."]}}